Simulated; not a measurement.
{"formula": "CoSeO4·5H2O", "space_group": "P-1", "property": "dielectric response", "method": {"name": "r²SCAN+U+rVV10 (U = 2.3 eV on Co) finite displacements for the vibrations and the Born charges, by forces and Berry phases, and HSE06 perturbation theory for the electronic permittivity, at 0 K, in its magnetic order", "program": "dft", "known_error": "In our tests of this method on magnetic insulators in which HSE06 gave a value, most of them with a U, the electronic permittivity was typically 5% from the measured one (12 crystals, whose mean errors reached 10%), and the static one typically 7% (15, many measured at room temperature, whose mean errors reached 21%), but no tested crystal was molecular or hydrogen-bonded or was made of layers or chains."}, "notes": ["Perturbation theory here doesn't take r²SCAN with spin, so the electronic permittivity is HSE06's, on the same structure.", "Harmonic stretches of bonds to H lie several per cent above the real ones.", "Any group that turns in the real crystal, and would add to the static permittivity, is held here in one orientation.", "The indices and the reflectance, at normal incidence, hold well below the gap and above the vibrations, and the polarisability is by Clausius and Mossotti's relation. A single permittivity is a mean over directions, and the single index and the reflectance follow from the mean electronic permittivity. The principal indices are listed lowest first, and the birefringence is their spread.", "Tensors have x along a and y in the plane of a and b, and a Born tensor is that of the atom at its site's listed position, with a row for each direction of the field. An element's sites are numbered in the structure's order.", "The listed frequencies are harmonic, at Γ and transverse, with each degenerate set given once. Stability away from Γ wasn't calculated.", "The remaining notes are on the crystal's structure and ground state.", "In our tests on oxides, the gap in r²SCAN with a U missed measured ones by 0.5 eV on average, and was about as often too wide as too narrow.", "r²SCAN+U+rVV10 can choose the wrong magnetic order, or give one to a crystal that really has none."], "caution": "The crystal's structure or ground state is in some doubt; see the notes after the results.", "structure": {"cell": {"a": 6.16, "b": 6.263, "c": 10.448, "alpha": 76.26, "beta": 81.86, "gamma": 70.99}, "sites": [["Co", "1a", 0, 0, 0], ["Co", "1g", 0, 0.5, 0.5], ["H", "2i", 0.1091, 0.1583, 0.709], ["H", "2i", 0.1052, 0.3138, 0.0949], ["H", "2i", 0.1681, 0.6217, 0.8866], ["H", "2i", 0.2244, 0.789, 0.5109], ["H", "2i", 0.2693, 0.9395, 0.298], ["H", "2i", 0.2449, 0.6087, 0.6475], ["H", "2i", 0.3015, 0.1062, 0.3772], ["H", "2i", 0.3454, 0.1596, 0.6293], ["H", "2i", 0.3498, 0.1742, 0.8711], ["H", "2i", 0.4399, 0.898, 0.8944], ["Se", "2i", 0.3569, 0.528, 0.2109], ["O", "2i", 0.0278, 0.7321, 0.9164], ["O", "2i", 0.145, 0.6922, 0.5754], ["O", "2i", 0.1753, 0.791, 0.1733], ["O", "2i", 0.1797, 0.1961, 0.6209], ["O", "2i", 0.2923, 0.4109, 0.3646], ["O", "2i", 0.3056, 0.0327, 0.9018], ["O", "2i", 0.3522, 0.3646, 0.1104], ["O", "2i", 0.3476, 0.9437, 0.3715], ["O", "2i", 0.3822, 0.4479, 0.7967]], "relaxed_in": "r²SCAN+U+rVV10 (U = 2.3 eV on Co)", "starting_structure": "a calculated one from the Materials Project"}, "values": {"static_permittivity": 5.38, "electronic_permittivity": 2.45, "ionic_permittivity": 2.93, "refractive_index": 1.56, "principal_refractive_indices": [1.551, 1.568, 1.576], "birefringence": 0.025, "reflectance_below_the_gap": 0.049, "electronic_polarisability_Å3_per_formula_unit": 14.4, "static_permittivity_tensor": [[4.9, 0.01, -0.05], [0.01, 5.27, -0.35], [-0.05, -0.35, 5.98]], "electronic_permittivity_tensor": [[2.46, -0.01, -0.03], [-0.01, 2.46, -0.01], [-0.03, -0.01, 2.43]], "born_charges_e": [{"site": "Co1", "mean": 2.24, "tensor": [[2.16, -0.03, 0.08], [-0.13, 2.25, -0.33], [0.04, 0.01, 2.31]]}, {"site": "Co2", "mean": 2.13, "tensor": [[2.19, 0, 0.06], [0.04, 1.94, 0.08], [-0.28, 0.27, 2.24]]}, {"site": "H1", "mean": 0.53, "tensor": [[0.62, -0.06, -0.21], [-0.13, 0.39, 0.09], [-0.2, 0.06, 0.59]]}, {"site": "H2", "mean": 0.68, "tensor": [[1.29, 0.23, 0.11], [0.46, 0.37, -0.02], [0.3, 0, 0.37]]}, {"site": "H3", "mean": 0.65, "tensor": [[0.73, -0.54, -0.33], [-0.43, 0.64, 0.22], [-0.25, 0.2, 0.56]]}, {"site": "H4", "mean": 0.61, "tensor": [[0.45, 0.17, -0.34], [0.17, 0.54, -0.27], [-0.3, -0.25, 0.83]]}, {"site": "H5", "mean": 0.49, "tensor": [[0.43, 0.17, 0.11], [0.24, 0.54, 0.23], [0.1, 0.2, 0.48]]}, {"site": "H6", "mean": 0.58, "tensor": [[0.53, -0.23, 0.5], [-0.11, 0.37, -0.12], [0.31, -0.2, 0.83]]}, {"site": "H7", "mean": 0.57, "tensor": [[0.37, 0.16, -0.05], [0.16, 1.02, 0.02], [-0.11, -0.15, 0.34]]}, {"site": "H8", "mean": 0.61, "tensor": [[1.04, -0.19, 0.04], [-0.29, 0.45, 0.01], [0.06, 0.01, 0.34]]}, {"site": "H9", "mean": 0.63, "tensor": [[0.52, 0.56, -0.19], [0.34, 0.88, -0.24], [-0.08, -0.26, 0.51]]}, {"site": "H10", "mean": 0.64, "tensor": [[0.36, -0.31, 0.01], [-0.39, 1.2, 0.05], [-0.06, 0.21, 0.37]]}, {"site": "Se", "mean": 3.27, "tensor": [[3.31, 0.09, -0.18], [0.01, 3.25, 0.17], [-0.05, -0.08, 3.25]]}, {"site": "O1", "mean": -1.2, "tensor": [[-1.43, 0.1, 0.04], [-0.09, -1.25, -0.16], [-0.09, -0.21, -0.93]]}, {"site": "O2", "mean": -1.1, "tensor": [[-1.06, -0.17, -0.18], [-0.2, -0.99, 0.07], [-0.05, 0.09, -1.24]]}, {"site": "O3", "mean": -1.44, "tensor": [[-1.24, 0.41, -0.16], [0.43, -1.79, 0.26], [-0.21, 0.26, -1.3]]}, {"site": "O4", "mean": -1.03, "tensor": [[-1.18, 0.18, 0.02], [0.27, -0.96, 0.07], [0.05, 0.12, -0.96]]}, {"site": "O5", "mean": -1.4, "tensor": [[-1.11, -0.04, 0.46], [-0.07, -1.21, 0.16], [0.51, 0.17, -1.89]]}, {"site": "O6", "mean": -1.18, "tensor": [[-1.15, -0.12, 0.19], [0.07, -1.4, 0.14], [0.19, 0.04, -0.99]]}, {"site": "O7", "mean": -1.46, "tensor": [[-1.33, -0.19, -0.14], [-0.27, -1.76, -0.51], [-0.25, -0.51, -1.28]]}, {"site": "O8", "mean": -1.06, "tensor": [[-1.07, -0.15, 0.12], [-0.16, -1.17, -0.05], [0.11, 0.06, -0.94]]}, {"site": "O9", "mean": -1.57, "tensor": [[-2.25, -0.03, 0.12], [0.04, -1.23, 0], [0.13, 0.12, -1.23]]}], "infrared_active_frequencies_cm-1": [66, 94, 94, 106, 130, 143, 147, 152, 167, 169, 173, 180, 187, 195, 212, 224, 239, 247, 268, 272, 329, 372, 385, 394, 406, 412, 419, 428, 457, 480, 502, 540, 545, 572, 614, 657, 679, 698, 716, 738, 773, 812, 833, 838, 843, 863, 876, 912, 1618, 1633, 1642, 1657, 1681, 3343, 3363, 3392, 3404, 3416, 3439, 3509, 3532, 3613, 3654], "permittivity_that_each_adds": [0.01, 0.01, 0.24, 0.05, 0.04, 0.07, 0.12, 0.14, 0.15, 0.02, 0.1, 0.04, 0.15, 0.0, 0.04, 0.19, 0.06, 0.03, 0.02, 0.07, 0.02, 0.03, 0.06, 0.04, 0.07, 0.04, 0.01, 0.12, 0.04, 0.13, 0.02, 0.04, 0.19, 0.01, 0.05, 0.04, 0.02, 0.05, 0.04, 0.0, 0.03, 0.01, 0.06, 0.01, 0.06, 0.05, 0.01, 0.0, 0.01, 0.0, 0.0, 0.0, 0.0, 0.02, 0.01, 0.01, 0.0, 0.02, 0.02, 0.01, 0.0, 0.0, 0.0], "other_optical_frequencies_cm-1": [58, 81, 93, 111, 117, 126, 140, 147, 164, 171, 178, 188, 209, 219, 246, 254, 270, 319, 326, 353, 364, 382, 404, 415, 423, 435, 469, 524, 536, 593, 612, 638, 672, 678, 710, 713, 735, 777, 818, 833, 849, 852, 862, 888, 899, 1625, 1640, 1643, 1654, 1679, 3336, 3352, 3393, 3399, 3422, 3445, 3504, 3534, 3613, 3662], "highest_polar_longitudinal_frequency_cm-1": 3668}, "ground_state": {"method": "r²SCAN+U+rVV10", "program": "dft", "energy_above_hull_meV_per_atom": 0, "magnetic_order": "ferromagnetic", "kind_of_order_is_decided_in_this_method": false}, "notes_on_the_results": {"notes": ["Of the 2.93 that the ions add to the mean permittivity, 0.24 comes from the vibration at 94 cm⁻¹ (kinetic energy 65% O and 28% Co). The polar vibrations' mean frequency, weighted by what each adds and taken over inverse squares, is 195 cm⁻¹.", "The lowest optical vibration's kinetic energy is 66% O and 31% Se, and the highest one's 94% H.", "The structure's symmetry forbids piezoelectricity.", "For comparison, the crystal was relaxed again and calculated wholly in PBEsol, with a U of 3.32 eV on Co, without dispersion forces. Its volume there is 1.1% larger. Its gap on the k-mesh is then 2.76 eV. That gives a mean electronic permittivity of 2.70 and a static one of 5.93, with the lowest vibration at 60 cm⁻¹. That relaxation, and any run in PBEsol with phonons or Berry phases, count in this record's times, but not in its values.", "The remaining notes are on the crystal's structure and ground state.", "The magnetic order is undecided, since the lowest states are too close to rank with confidence."]}, "run_times": {"this_property": ["r²SCAN+U+rVV10 finite-difference Γ-point phonons with their ground state (42 atoms, 32 k-points, spin-polarised): 66 min on 16 vCPUs (Intel Xeon).", "r²SCAN+U+rVV10 single point with Berry-phase polarisation, 127 runs (42 atoms, 48 k-points, spin-polarised): 14 s to 1.8 min each on 16 vCPUs, summing to 76 min.", "HSE06 single point (42 atoms, 8 k-points, spin-polarised): 91 s on 16 vCPUs (Intel Xeon).", "HSE06 DFPT permittivity and Born charges with their ground state (42 atoms, 8 k-points, further k-points of its own for the field's response, spin-polarised): 6.4 min on 32 vCPUs (Intel Xeon).", "PBEsol+U single point, 2 runs (42 atoms, 32 k-points, spin-polarised): 9 to 14 s each on 16 vCPUs.", "PBEsol+U search for the lowest filling of the orbitals (42 atoms, 8 k-points, spin-polarised, light settings): 1.9 min on 4 vCPUs (Intel Xeon).", "PBEsol+U relaxation, 2 runs (42 atoms, spin-polarised): 27 s (32 k-points, 9 steps) and 47 s (108 k-points, 2 steps) on 16 vCPUs.", "PBEsol+U single point with band energies, 2 runs (42 atoms, 108 k-points, spin-polarised): 18 s (bands at 14 k-points) and 98 s (bands at 107 k-points) on 16 vCPUs.", "PBEsol+U DFPT Γ-point phonons, permittivity and Born charges with their ground state (42 atoms, 48 k-points, 96-point k-mesh for the field's response in a reduced basis, spin-polarised): 2.5 h on 16 vCPUs (Intel Xeon).", "Together these used 83 vCPU-hours."]}}